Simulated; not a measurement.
{"step": "SiClCH3* → CH3* + SiCl*", "face": "Mo(110)", "about": "Part of a network of reactions for the thermal atomic layer deposition of Mo on itself. The slab was cut from the crystal at rev-vdW-DF2's lattice (a = 3.149 Å), and is 6.7 Å thick, with its lowest 50% of atoms held. In rev-vdW-DF2's tests of this slab with Cl, CO and an adatom, a finer k-mesh than the energies' moved an energy of adsorption by up to 0.03 eV (1.5%), a wider cell (where the site was the same) by 0.02 eV (0.8%), and more held layers by 0.02 eV (0.9%), where the percentages are of those energies' mean size. ", "method": "Plane-wave PAW DFT in our DFT code. rev-vdW-DF2 made the structures and vibrations, from starts that learned potentials proposed, and r²SCAN+rVV10, optB88-vdW and RPBE are single points on those structures. optB88-vdW is close kin to rev-vdW-DF2, so their agreement shows little, and RPBE has no dispersion, so it binds large fragments too weakly. A star marks what is adsorbed. Each fragment is alone in its cell on a clean face, where a film that grows is crowded and rough. Energies are electronic, with no zero-point energy unless they say so. The slab is Mo64, with its lowest 32 atoms held, in a cell of 1.12 nm² by 25 Å, with a dipole correction. Its k-mesh is 2×2 shifted for structures and 3×3 for energies, which are extrapolated from a Gaussian smearing of 0.2 eV. Each energy had a search for lower electronic states. rev-vdW-DF2's also tested for a magnet, and the other methods have spin only where it found one. Wavenumbers are with the slab held still, so by the reduced mass the stretch of a bond to one of its atoms is too low, by up to about half where that atom is much the lighter. Reactants and products are each at their lowest found, and apart, from runs that aren't among those timed here. Atoms count as bonded within 1.22 times the sum of their covalent radii plus 0.1 Å, and hollows of different stacking aren't told apart.", "search": "The learned potential PET-MAD began 18 scans and 40 guesses with the bonds half made, and refined the lowest, which it also tried at 24 other places. Another learned potential climbed from 32 copies of the lowest tops. DFT tried 2 of the lowest paths, and a lower one may exist. Moves between sites and conformers are taken to be faster than the step. One calculator jumped between all these structures, which is the likely cause of any warning on its trajectory's energy.", "known_errors": ["Against 15 barriers of small molecules on Ru, Rh, Ir and NiAl, derived from measurements (three are those of functionals that match molecular beams, one of them RPBE), the mean absolute error was 0.41 eV (46% of the mean size) in rev-vdW-DF2, 0.50 (55%) in r²SCAN+rVV10, 0.35 (39%) in optB88-vdW and 0.16 (18%) in RPBE. On average rev-vdW-DF2 put the 7 from the gas 0.56 eV (77%) too low, the 5 splittings on the surface 0.29 eV (31%) too low and the 3 recombinations 0.28 eV (22%) too high. In rev-vdW-DF2, 29 differences between them of over 0.2 eV (0.87 on average) were 58% off, and 86% had the right sign. So rev-vdW-DF2 missed our pass mark (0.2 eV and 25%, with differences under 50% off and 85% right in sign). RPBE met it. Trends between faces are barely tested. No measured case had a halogen, a precursor or a large ligand, or was on Mo or a silicide.", "A random 162 steps were searched again on PET-MAD alone, about three times as hard and from another seed. In rev-vdW-DF2 its top was over 0.1 eV lower (about 14% of a typical barrier) in 24, and that much higher in 11. Only 10 of the lower ones were converged saddles that lead to the products, and those were at most 0.5 eV lower.", "As a test of the program alone, VASP made r²SCAN+rVV10 single points on the same structures for 1099 steps of smaller fragments without spin. Its barriers differed from our DFT code's by a mean 0.004 eV (0.6% of their mean size), and by at most 0.03."], "outcome": "The top is a saddle that was converged on DFT's forces, with a negative curvature along its mode. DFT relaxations from its two sides gave the structures before and after it. Those could stop at 0.05 eV/Å, so either may be a shelf and no true minimum.", "top_above_the_reactants_eV": {"rev-vdW-DF2": 0.35, "r²SCAN+rVV10": 0.33, "optB88-vdW": 0.44, "RPBE": 0.49, "range": "0.16 eV, 40% of their mean size (0.11 eV without RPBE)"}, "reaction_energy_eV": {"rev-vdW-DF2": -0.83, "r²SCAN+rVV10": -0.91, "optB88-vdW": -0.76, "RPBE": -0.72, "range": "0.19 eV, 24% of their mean size (0.15 eV without RPBE)", "signs": "agree"}, "rates": {"about": "By transition-state theory, at kT/h over the highest in free energy of the top and the two sides, with no tunnelling, diffusion or count of equivalent paths. Where two fragments meet, a constant is per site, and is to be multiplied by both coverages. The adsorbate's atoms vibrate harmonically on a rigid slab, with imaginary modes and those under 50 cm⁻¹ raised to that, which understates the entropy of what is loosely bound.", "°C": [200, 300, 400], "forward": {"rev-vdW-DF2_zero_point_change_to_the_top_eV": -0.08, "rev-vdW-DF2_prefactor_over_the_top_at_300_°C_per_s": "2.9e+12", "log10_rate_constant_per_s": {"rev-vdW-DF2": [9.5, 10.0, 10.4], "r²SCAN+rVV10": [9.8, 10.3, 10.6], "optB88-vdW": [8.6, 9.3, 9.8], "RPBE": [8.0, 8.8, 9.4], "range": [1.8, 1.5, 1.2], "range_without_RPBE": [1.2, 1.0, 0.8]}}, "backward": {"rev-vdW-DF2_zero_point_change_to_the_top_eV": -0.02, "rev-vdW-DF2_prefactor_over_the_top_at_300_°C_per_s": "6.3e+12", "log10_rate_constant_per_s": {"rev-vdW-DF2": [0.5, 2.6, 4.2], "r²SCAN+rVV10": [-0.2, 2.1, 3.7], "optB88-vdW": [0.3, 2.5, 4.0], "RPBE": [0.1, 2.4, 3.9], "range": [0.7, 0.5, 0.5], "range_without_RPBE": [0.7, 0.5, 0.5]}}}, "in_rev-vdW-DF2": {"apart": {"SiClCH3*": "C to 1 Mo; Si to 3 Mo", "CH3*": "C to 3 Mo", "SiCl*": "Si to 4 Mo"}, "along_the_path": {"before": {"eV_against_the_top_on_the_structures_mesh": -0.33, "parting_C1–Si5_Å": 1.92, "bonded": "C to 1 Mo; Si to 3 Mo"}, "top": {"eV_against_the_top_on_the_structures_mesh": 0.0, "parting_C1–Si5_Å": 2.21, "bonded": "C to 2 Mo; H to 1 Mo; Si to 4 Mo"}, "after": {"eV_against_the_top_on_the_structures_mesh": -0.55, "parting_C1–Si5_Å": 2.96, "bonded": "C to 3 Mo; H to 1 Mo; Si to 4 Mo"}}, "at_the_top": {"bonds_to_the_slab_Å": {"C1–Mo(s)": [2.44, 2.55], "H2–Mo(s)": [2.16], "Si5–Mo(s)": [2.43, 2.52, 2.7, 3.0]}, "own_bonds_Å": {"C1–H2": 1.14, "C1–H3": 1.1, "C1–H4": 1.14, "C1–Si5": 2.21, "Si5–Cl6": 2.1}, "bader_charge_e": -0.61, "bader_charges_e": {"C1": -0.64, "H2": -0.01, "H3": 0.1, "H4": -0.01, "Si5": 0.69, "Cl6": -0.74}, "work_function_eV": {"clean": 4.84, "with_it": 4.82}, "d_band_centre_of_the_bonded_atoms_when_clean_eV": -0.21, "largest_move_of_a_slab_atom_Å": 0.11, "wavenumbers_cm-1": "258i 47 79 146 166 220 243 274 388 506 544 705 1138 1291 1437 2475 2542 2933", "structure_Å": "C1 0.00 0.00 2.03; H2 1.09 -0.31 1.98; H3 -0.15 0.21 3.10; H4 -0.64 -0.94 1.94; Si5 -0.37 2.18 1.85; Cl6 -0.54 2.58 3.90; Mo(s) -1.23 0.67 0.03; Mo(s) 1.55 0.65 0.10; Mo(s) -2.10 3.24 0.08; Mo(s) 0.71 3.29 -0.02"}}, "run_times": ["a search for a fragment's poses with the learned potential PET-MAD (70 atoms): 373 s on 16 vCPUs (AMD EPYC).", "a search for a step's saddles with the learned potential PET-MAD (70 atoms): 860 s on 16 vCPUs (Intel Xeon).", "rev-vdW-DF2 search for a saddle and its ends in our DFT code, with the learned potential PET-MAD choosing the steps, 2 runs (70 atoms): 654 to 1,427 s each on 16 vCPUs (Intel Xeon).", "rev-vdW-DF2 relaxation of a slab in our DFT code (64 atoms): 29 s on 16 vCPUs (AMD EPYC).", "rev-vdW-DF2 single point on a slab in our DFT code, with a search for lower electronic states, 3 runs (64 to 70 atoms): 20 to 428 s each on 16 vCPUs (AMD EPYC, Intel Xeon).", "r²SCAN+rVV10 single point on a slab in our DFT code, with a search for lower electronic states, 2 runs (64 to 70 atoms): 166 to 473 s each on 16 vCPUs (AMD EPYC, Intel Xeon).", "optB88-vdW single point on a slab in our DFT code, with a search for lower electronic states, 2 runs (64 to 70 atoms): 41 to 203 s each on 16 vCPUs (AMD EPYC, Intel Xeon).", "RPBE single point on a slab in our DFT code, with a search for lower electronic states, 2 runs (64 to 70 atoms): 45 to 168 s each on 16 vCPUs (AMD EPYC, Intel Xeon).", "searches for saddles and their ends with a learned potential, and not DFT (70 atoms): 19 s on one shared H100.", "rev-vdW-DF2 force constants of an adsorbate by finite differences in our DFT code (70 atoms): 1,629 s on 16 vCPUs (Intel Xeon)."]}